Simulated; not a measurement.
{"formula": "ZnTe", "space_group": "F-43m", "property": "the optical frequencies, with the atoms that move in each", "method": {"name": "lattice dynamics at Γ, starting from the crystal as relaxed in LAK", "program": "VASP 6.6.1", "run_in": "LAK", "as_run": ["VASP calculated the vibrations at Γ from displacements in LAK, for the relaxed crystal."], "in_general": "The harmonic frequencies at the zone centre of the primitive cell are calculated in the ground state's own method and magnetic order, for a metal or an insulator. They leave out the longitudinal shift, anharmonicity and the rest of the zone, so they can't show that a crystal is stable. Against 15 or more crystals' measurements, r²SCAN's and HSE06's highest frequency was typically 2 or 3% off, more if soft. Our DFT code gives the force constants, or VASP the forces on displaced atoms, from which our own scripts take them. The scripts impose the crystal's symmetry and the acoustic sum rule, and find the modes."}, "notes": ["VASP calculated the vibrations at Γ from displacements in LAK, for the relaxed crystal."], "structure": {"cell": {"a": 6.223}, "sites": [["Zn", "4a", 0, 0, 0], ["Te", "4c", 0.25, 0.25, 0.25]], "relaxed_in": "LAK", "starting_structure": "a measured one from the Crystallography Open Database"}, "values": {"lowest_optical_vibration_at_Γ_in_cm⁻¹": 171, "highest_vibration_at_Γ_without_the_longitudinal_shift_in_cm⁻¹": 171}, "notes_on_the_results": {"notes": ["Optical vibrations at Γ in cm⁻¹: 171 (×3). Its kinetic energy is 66% Zn and 34% Te. In a polar crystal these are the transverse frequencies.", "Each element's frequency in cm⁻¹, if one of its atoms moved in every primitive cell, all in step, with the other atoms held, as a root mean square over sites and directions: Zn 139 and Te 99. The root mean square of all the frequencies at Γ, with the three acoustic ones as zero, is 121 cm⁻¹."]}, "run_times": {"this_calculation": ["VASP, LAK forces in one displaced cell for Γ phonons, 4 runs (2 atoms, 6×6×6 k-mesh): 18 to 27 s each on 16 vCPUs, summing to 91 s."]}}